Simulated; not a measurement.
{"formula": "LaNiAsO", "space_group": "P4/nmm", "property": "optical response and colour of a metal", "method": {"name": "r²SCAN", "program": "dft", "known_error": "In our tests on 21 metals, its reflectance near 633 nm missed the measured one by 4 percentage points in the median, but by 19 to 28 in copper, TiN and AuAl₂, and in an earlier test by 38 in VN."}, "notes": ["The spectrum is that of independent particles, without local fields or spin–orbit coupling. The free electrons' damping isn't calculated, but taken as 0.1 eV. The transitions between bands are smeared by 0.1 eV, and their lifetimes, which would smooth peaks and dips, are left out.", "A reflectance is a flat surface's at normal incidence, and the colour is that of its mirror reflection in daylight. They and ε are means over polarisations. The film is free-standing and has that mean ε, and the sunlight is AM1.5G. The sphere is far smaller than the wavelength, and a value for a range is a mean over photon energy. The dip is the lowest clear local minimum from 390 to 750 nm, and its place is only rough.", "r²SCAN misplaces the f levels of La, so the transitions from or to them are unreliable.", "The lowest plasmon is taken as the first energy at which ε₁ rises through zero with an ε₂ under 2, or under 5 if that zero is sharp. The strongest peak of energy loss can lie far higher."], "structure": {"origin_choice": 2, "cell": {"a": 4.099, "c": 8.294}, "sites": [["La", "2c", 0.25, 0.25, 0.3538], ["Ni", "2a", 0.75, 0.25, 0], ["As", "2c", 0.25, 0.25, 0.8654], ["O", "2b", 0.75, 0.25, 0.5]], "relaxed_in": "r²SCAN", "starting_structure": "a calculated one from the Materials Project"}, "values": {"unscreened_plasma_energy_of_free_electrons_eV": 3.82, "least_unscreened_plasma_energy_over_polarisations_eV": 0.36, "polarisation_of_plasmon_and_onset": "across c", "lowest_plasmon_eV": 1.3, "interband_onset_eV": null, "width_of_clear_window_above_plasmon_eV": 0.0, "reflectance_percent": {"450 nm": 31, "550 nm": 31, "633 nm": 30, "650 nm": 31}, "permittivity_at_633_nm": {"ε1": 6.0, "ε2": 6.1}, "dip_in_reflectance": {"wavelength_nm": 490, "reflectance_percent": 28}, "interband_ε2": {"0.5 eV": 2.6, "0.75 eV": 0.86, "1 eV": 0.82, "1.25 eV": 0.62, "1.5 eV": 4.0, "2 eV": 6.2, "3 eV": 6.2, "5 eV": 5.0}, "colour_CIELAB": {"L*": 62, "a*": 1, "b*": 0, "C*": 1}, "sunlight_absorbed_by_an_opaque_piece_percent": 61, "daylight_through_a_10_nm_film_percent": 50, "width_of_hyperbolic_range_eV": 0.95, "absorption_of_a_small_sphere_in_water_um2_per_um3": {"400 to 700 nm": 16, "700 to 1350 nm": 11}, "mean_interband_ε2_from_800_to_2500_nm": 1.4}, "ground_state": {"method": "r²SCAN", "program": "dft", "energy_above_hull_meV_per_atom": 0, "magnetic_order": "none"}, "notes_on_the_results": {"notes": ["The free electrons' plasma energy is 3.82 eV (4.7 across c and 0.4 along c). The plasmon is given for light polarised across c, where the crystal conducts best. With the transitions between bands, the lowest plasmon lies at 1.30 eV, where that polarisation's ε₁ rises through zero and ε₂, with the free electrons' part, is 2.0. By axis, the lowest plasmons are: 1.30 eV across c and none under 8 eV (a zero at 6.69 eV is too damped) along c.", "Up to 8 eV, the mean ε₂ of the transitions between bands has local peaks of 7.5 at 2.2 eV, 6.4 at 4.6 eV and 7.4 at 6.2 eV. For light polarised across c, the ε₂ of the transitions between bands is already over 1 at 0.3 eV, the lowest energy that is looked at, so no onset is given. But it falls under 1 higher up. Counting only energies below 5 eV, it stays there longest from 0.75 eV, and that stretch ends at 1.30 eV. It is over 1 at the plasmon, so no clear window, in which it would stay under 1, opens there.", "At 633 nm, depending on the polarisation, it reflects 28% across c and 33% along c, a contrast of 5 points.", "Between 0.5 and 5 eV, a small sphere of it in water absorbs with its most prominent peak at 1.21 eV, where its cross-section for each volume is 47 μm² per μm³ and ε is −3.5 + 1.8i for the polarisation that absorbs most. The sphere's plasmon needs ε₁ near −3.5 and a small ε₂.", "From 0.3 eV, the lowest energy that is looked at, to 1.25 eV the crystal is hyperbolic: ε₁ is negative for one polarisation and positive for another, and in both larger in size than ε₂. The loss matters least at 0.73 eV, where ε is −33 + 6.5i across c and 8.3 + 0.64i along c. Its upper end is set by the negative ε₁, and just beyond it ε is −1.6 + 1.8i across c."]}, "run_times": {"this_property": ["r²SCAN single point with independent-particle optics (8 atoms, 432 k-points, 76 empty bands): 58 min on 4 vCPUs (Intel Xeon)."]}}